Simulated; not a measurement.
{"film": "amorphous Ga–Zn oxide (Ga:Zn = 1:2)", "defect": "one H in an oxygen vacancy", "method": "Plane-wave PAW DFT in VASP 6.6.1, with the potentials In_d, Ga_d_GW, Zn, O and H, at 450 eV, in a periodic amorphous cell of about 72 metal atoms, made self-consistent at the one k-point (¼, ¼, ¼). Each run begins with a rough one in PBEsol, which in a charged cell gives a BRMIX warning, as it starts from neutral atoms. Every run is a single point at a structure that r²SCAN relaxed in our DFT code, in a cell that a learned potential had quenched. A defect's structure is a minimum from a search about one site. It needn't be the lowest there, nor its charge the stable one. The cell has one defect for about 100 O, and a uniform background cancels any charge. Its O are matched to the perfect film's by the least movement, which also names any vacant site, and a distance from the defect is from the nearest of that site and its H. r²SCAN and LAK are meta-GGAs, and HSE06 is a screened hybrid. A shift is a core electron's binding energy, as XPS sees it, less its element's mean in the perfect cell. An initial-state shift has no hole, and is that of the depth of r²SCAN's 1s level, for the metals too. A shift with the hole comes from the cost in total energy of taking an electron from one atom's O 1s, In 3d, Ga 2p or Zn 2p shell and out of the cell, while the valence electrons relax, without spin, and the atoms and the other core electrons are held. That cost less the 1s level's depth is set against its mean over eight O, or two atoms of that metal, drawn at random from the perfect cell, and the difference is added to the initial-state shift. A defect's cell is aligned with the perfect one on the levels of the half of the atoms that lie furthest from the defect. The atoms described are any hydroxyl's O, the nearest metal to any H on metal and, where electrons are trapped, the nearby metal or pair of metals whose spheres gain most s electrons in r²SCAN. Beside an H, those must also match the metals that hold the electrons in our DFT code. If that leaves no O or no metal, the most changed one is added, which is that within 4 Å whose 1s level the defect moves most, up or down. In, Ga and Zn count as bonded to O within 2.65, 2.35 and 2.5 Å, and to H within 2.45, 2.2 and 2.25, and H to O within 1.3.", "film's_making": "The film is modelled by 7 cubic, periodic and stoichiometric cells of 156 atoms, with no surface and no hydrogen of their own. A learned potential cooled each from a melt, at 30 K/ps from 1,900 to 700 K, at no pressure. Most compositions were cooled more slowly, but those like this one then tend to crystallise. 1 more of this film's cells was dropped for beginning to crystallise. r²SCAN relaxed the cells to zero pressure, though a cube keeps a shear stress of about 1 GPa, and aged them: it put a vacancy (neutral, and +2) or a proton at each O, or a hydride beside each metal atom, relaxed, undid that and relaxed again, and kept any form that was over 0.04 eV lower with no O–O or metal–metal bond. A wider search can still find lower ones. A sputtered or ALD film isn't made so, and its structure may differ.", "known_errors": "An initial-state shift can have the wrong sign beside a defect: in our first 450 or so defects, r²SCAN's hole added 0.4 to 1.0 eV at a hydroxyl, and took 0.3 to 1.0 eV from a metal with trapped electrons, 0.2 ± 0.1 from a hydride's metal and 0.1 ± 0.2 from an O beside a vacancy. Beside a charged defect that was alone, with no free carriers, the shifts would be roughly 0.2 eV higher for each positive charge and lower for each negative one, which can be 100% of them, and that isn't added. The few drawn atoms leave the zero of the shifts with a hole unsure by about 0.04 eV, or 8% of a shift of 0.5 eV. In five defects' cells, a cutoff of 600 eV or four k-points moved r²SCAN's shifts by at most 0.01 eV, or 2% of their mean size. Between gases, such shifts were within about 5% of those of PySCF with all electrons, though each metal had only two or three gases. No larger cell was tried, and no second code has repeated a film.", "lab_check": "Against hydroxyls' measured O 1s shifts in eight crystalline hydroxides and oxyhydroxides, r²SCAN's were 14% (0.16 eV) off on average, mostly too small, which passes our bar of 25%. LAK's and HSE06's were 12% off. In amorphous InGaZnO₄, ZnGa₂O₄ and ZnAl₂O₄, seven separations of O 1s from a metal's line, less the same in that metal's own oxide, were 92% (0.23 eV) off in r²SCAN, which misses that bar, though the sources themselves scatter by 0.1 to 0.3 eV. The shifts of metal–metal bonds in GaSe and InSe had the right sign and were 33% too small, but are too few for a test. No shift at a vacancy or a hydride was checked.", "series": "XPS shifts: single H atoms in oxygen vacancies in amorphous Ga–Zn oxide (Ga:Zn = 1:2)", "cell": {"name": "cell 6, site 73", "atoms_with_no_defect": "Ga24 Zn48 O84", "side_Å": 12.54, "film's_density_g/cm³": 5.14}, "charge": "+1", "hydrogen_is": "H on metal", "metals_about_the_vacant_site_in_the_perfect_film": "GaZn2", "atoms_within_4_Å_of_the_defect_or_described_below,_by_their_numbers_in_this_cell,_xyz_in_Å": "the vacant site: -0.13 0.20 -0.25; H 155: 0.00 0.00 0.00; Ga 17: -1.34 -0.46 0.91; Zn 46: 1.74 0.42 -0.75; Zn 50: -0.71 1.81 -1.99; O 99: 1.18 1.72 -2.05; O 105: -2.77 -0.79 -0.17; O 138: -1.83 1.02 1.92; O 147: -1.08 -1.88 1.97; O 95: -1.50 0.47 -3.07; O 148: 2.85 1.28 0.75; Zn 44: -2.71 -0.63 -2.06; O 76: -1.55 3.09 -0.88; O 77: 3.05 -1.03 -0.76; Zn 66: -2.00 2.71 1.02; Zn 53: -0.13 1.73 2.90; O 121: 2.31 -1.75 2.04; Zn 41: 2.70 0.04 2.35; Zn 58: 0.67 -2.44 2.63; O 143: -0.25 3.32 1.84", "atoms": [{"line": "O 1s of atom 99", "is": "the most changed O within 4 Å", "neighbours_(and_how_many_O_each_metal_has)": "Ga at 1.87 Å (4 O), Zn at 1.89 Å (3 O), Zn at 1.92 Å (3 O)", "from_the_defect_Å": 2.69, "in_the_perfect_film": "Ga at 1.83 Å (4 O), Zn at 1.94 Å (4 O), Zn at 2.01 Å (4 O)", "moved_from_there_Å": 0.12, "initial-state_shift_in_r²SCAN_eV": 0.15, "of_which_the_change_from_the_perfect_film_eV": 0.64, "shift_with_the_hole_eV": {"r²SCAN": 0.14, "LAK": 0.16, "HSE06": 0.14}}, {"line": "Ga 2p of atom 17", "is": "the nearest metal to an H on metal", "neighbours": "O at 1.79, 1.82 and 1.86 Å; H at 1.68 Å; nearest metal Zn at 3.17 Å", "from_the_defect_Å": 1.68, "in_the_perfect_film": "O at 1.80, 1.82, 1.83 and 1.88 Å; nearest metal Zn at 3.10 Å", "moved_from_there_Å": 0.08, "initial-state_shift_in_r²SCAN_eV": 0.04, "of_which_the_change_from_the_perfect_film_eV": 0.81, "shift_with_the_hole_eV": {"r²SCAN": -0.12, "LAK": -0.14, "HSE06": -0.12}}], "other_atoms_within_4_Å": {"columns": "the atom (and its neighbours), its distance from the defect in Å, its initial-state shift in r²SCAN, and the change in that from the perfect film, in eV", "rows": ["Zn 46 (3 O and 1 H, was 4 O) 1.94 0.90 1.00", "Zn 50 (3 O, was 4 O) 2.44 0.87 1.23", "O 105 (GaZn2) 2.82 0.09 0.29", "O 138 (GaZn3) 2.84 0.29 0.29", "O 147 (GaZn2) 2.93 -0.43 0.18", "O 95 (GaZn2) 3.15 0.43 0.33", "O 148 (GaZn3) 3.21 0.41 0.12", "Zn 44 (4 O) 3.26 -0.08 0.14", "O 76 (Zn4) 3.28 0.54 0.30", "O 77 (Zn4) 3.31 0.08 0.10", "Zn 66 (4 O) 3.38 -0.04 0.11", "Zn 53 (4 O) 3.38 0.46 0.10", "O 121 (Zn3) 3.54 -0.63 0.04", "Zn 41 (4 O) 3.58 -0.09 0.08", "Zn 58 (4 O) 3.65 -0.37 0.19", "O 143 (Zn4) 3.76 -0.35 0.07"]}, "initial-state_shifts_in_r²SCAN_of_the_cell's_83_O": {"mean_change_from_the_perfect_film_of_the_10_within_4_Å_eV": 0.24, "greatest_eV": {"here": 0.87, "at_the_same_sites_in_the_perfect_film": 0.89}, "number_over_+0.8_eV": {"here": 1, "at_the_same_sites_in_the_perfect_film": 1}}, "rough_addition_to_the_shifts_beside_the_defect_if_it_were_alone,_with_no_background_or_free_carriers,_as_a_point_charge_in_the_film's_calculated_static_permittivity_eV": 0.25, "mean_seconds_for_one_hole_on_16_vCPUs,_with_the_last_two_starting_from_r²SCAN's_orbitals": {"the start in PBEsol": 268, "r²SCAN": 305, "LAK": 352, "HSE06": 2704}, "run_times": ["r²SCAN ground state, with core levels and field gradients, in VASP, 2 runs (156 atoms): 522 to 634 s each on 16 vCPUs (AMD EPYC).", "single points with a core hole in r²SCAN, then LAK, then HSE06, in VASP, 2 runs (156 atoms): 3,311 to 3,952 s each on 16 vCPUs (AMD EPYC, Intel Xeon).", "LAK ground state, with core levels and field gradients, in VASP (156 atoms): 405 s on 16 vCPUs (Intel Xeon).", "HSE06 ground state, with core levels and field gradients, in VASP (156 atoms): 2,651 s on 16 vCPUs (AMD EPYC)."]}